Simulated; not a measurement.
{"material": "amorphous Si₉₄B₆ oxide", "family": "silicate glasses and oxynitrides", "design": {"base": "Si", "second": "B", "second_percent": 6, "third": null, "third_percent": 0, "fourth": null, "fourth_percent": 0, "nitrogen": 0}, "nominal_atomic_percent": {"B": 2.02, "O": 66.33, "Si": 31.65}, "method": "One cell of this glass, which learned potentials quenched from the melt and DFT then relaxed. One cell's values scatter about the glass's. Springs kept the hot anions from pairing. So fast a quench leaves more disorder than a real glass has, and the composition may really crystallise or unmix. VASP then calculated the cells in r²SCAN+rVV10 at one k-point, without spin. A cell counts as relaxed if no force is over 0.15 eV/Å. A learned potential proposes how the ions follow a strain or a field, and directions in which it slides are pinned. That can leave one cell's modulus a fifth too high. The moduli are Voigt's averages, an upper bound. Neighbours are counted within 1.32 times the cation's usual distance to its three nearest anions, and their means are over the cations. The mean bond length averages each kind of bond's median. The formation energy is from the elements' crystals and molecules, whose runs had their own cutoff and k-meshes, with no correction. The electrons' responses are plain r²SCAN's. The spectrum is of independent electrons on a finer mesh, with the empty bands raised by HSE06's shift. Tauc's line is fitted where α is 30,000 to 200,000 per cm, and no gap is given where it ends well below the cells' lowest transitions. The index is at 633 nm, from ε∞ in a finite field, with that spectrum's dispersion.", "check_against_measurements": {"summary": "Against measurements on dense films and bulk glasses of oxides and oxynitrides, this method's mean error, and its root-mean-square error in a change, were: density 1% low and 5% (45 cases); Young's modulus 18% low and 21% (29 cases); index 1% high and 3% (34 cases); dielectric constant κ 3% low and 37% (76 cases); Tauc gap 13% low and 23% (31 cases, and 1 with no value). Over amorphous materials of all sorts, they were 1% high and 2% for 50 bond lengths, and 1% high and 13% for 53 coordination numbers. No formation energy or thermal conductivity was compared.", "properties": {"density": {"bar": "met", "least_change_taken_as_resolved": "12%"}, "Young's modulus": {"bar": "missed, with an error in a change of 21% (23% among films), against a bar of 11% and 64% for predicting no change", "least_change_taken_as_resolved": "26%"}, "refractive index": {"bar": "missed, with an error in a change of 4.1% among films, against a bar of 3.5% and 19% for predicting no change", "least_change_taken_as_resolved": "7%"}, "dielectric constant κ": {"bar": "missed, with an error in a change of 37% (45% among films), against a bar of 15% and 90% for predicting no change", "least_change_taken_as_resolved": "57%"}, "Tauc gap": {"bar": "missed, with an error in a change of 23%, against a bar of 9% and 39% for predicting no change", "least_change_taken_as_resolved": "26%"}, "mean bond length": {"bar": "missed, with an error in a change of 2.7% among films, against a bar of 2% and 22% for predicting no change", "least_change_taken_as_resolved": "4%"}, "mean coordination number": {"bar": "missed, with an error in a change of 13% (15% among films), against a bar of 10% and 69% for predicting no change", "least_change_taken_as_resolved": "17%"}}}, "atoms_in_the_cell": {"B": 2, "O": 67, "Si": 32}, "density_g_per_cm3": 2.116, "mean_coordination": 3.941, "mean_bond_length_angstrom": 1.606, "formation_energy_ev_per_atom": -2.943, "failures": ["It gave no elastic constants. They came out unstable, which this method's noise can cause."], "structure_from_the_learned_potential": {"cubic_cell_side_angstrom": 11.622, "positions_angstrom": {"B": [[8.724, 3.745, 4.037], [10.81, 10.294, 4.256]], "O": [[9.154, 2.749, 0.992], [4.685, 7.268, 6.131], [0.261, 10.016, 0.655], [2.747, 0.541, 11.484], [7.583, 7.323, 10.644], [2.317, 8.677, 6.013], [7.242, 9.078, 4.197], [1.763, 2.048, 6.473], [3.541, 9.865, 0.745], [5.578, 5.716, 11.284], [3.076, 6.325, 10.706], [10.511, 9.651, 10.182], [1.699, 6.351, 8.524], [11.282, 2.811, 11.156], [8.867, 4.233, 5.292], [11.403, 8.365, 7.052], [10.544, 4.958, 0.875], [2.252, 4.483, 3.591], [3.667, 11.189, 9.163], [1.104, 3.8, 8.219], [6.807, 2.942, 8.16], [8.246, 2.488, 3.844], [5.835, 9.149, 2.077], [2.677, 11.198, 6.548], [5.896, 6.956, 3.812], [7.942, 5.289, 0.822], [4.262, 1.21, 7.104], [5.772, 1.919, 3.35], [8.681, 1.509, 6.973], [9.616, 10.081, 4.861], [4.245, 7.45, 1.098], [9.089, 4.516, 2.989], [2.241, 5.131, 6.195], [9.377, 11.574, 8.863], [0.094, 7.434, 4.912], [5.063, 10.151, 7.2], [5.669, 9.052, 11.08], [3.668, 4.984, 1.33], [0.97, 7.991, 10.56], [0.354, 10.107, 4.959], [6.852, 5.741, 6.009], [8.101, 10.05, 10.834], [11.393, 5.632, 6.913], [9.175, 2.677, 9.217], [11.316, 1.042, 1.443], [6.649, 0.283, 8.131], [9.688, 0.488, 11.273], [7.57, 4.664, 10.036], [11.197, 1.623, 7.856], [4.279, 0.247, 2.147], [10.861, 10.672, 2.962], [1.296, 10.571, 9.938], [7.638, 10.202, 6.46], [4.538, 4.948, 4.909], [9.269, 6.792, 6.071], [6.461, 1.781, 5.792], [2.918, 6.899, 4.283], [3.42, 2.615, 2.24], [3.427, 1.316, 4.505], [1.785, 11.328, 2.211], [1.318, 3.884, 1.211], [4.457, 9.095, 4.307], [1.843, 1.44, 9.138], [0.672, 5.317, 10.675], [6.929, 9.185, 8.763], [7.544, 0.026, 4.177], [8.633, 4.865, 7.753]], "Si": [[5.848, 8.577, 3.583], [0.23, 11.173, 1.798], [8.045, 3.789, 8.798], [3.577, 8.066, 5.217], [1.585, 6.539, 10.131], [4.836, 8.912, 0.831], [7.064, 1.611, 7.268], [4.137, 6.088, 0.272], [8.408, 5.423, 6.267], [2.946, 5.341, 4.755], [2.372, 0.146, 9.955], [2.648, 4.008, 2.093], [10.326, 1.778, 0.385], [0.173, 4.245, 0.138], [8.02, 10.285, 4.901], [3.076, 11.326, 1.229], [2.999, 1.117, 6.03], [7.023, 1.548, 4.298], [1.238, 5.218, 7.459], [4.229, 1.541, 3.11], [3.965, 11.267, 7.584], [9.661, 1.431, 8.258], [7.097, 8.864, 10.348], [0.392, 9.499, 10.739], [6.613, 10.328, 7.673], [5.544, 6.196, 5.22], [9.416, 10.837, 10.303], [9.138, 4.348, 1.385], [7.177, 5.796, 11.104], [10.855, 7.005, 6.258], [1.069, 2.214, 7.943], [0.725, 8.746, 5.737]]}}, "structure_relaxed_by_dft": {"cubic_cell_side_angstrom": 11.607, "positions_angstrom": {"B": [[8.743, 3.746, 4.053], [10.804, 10.277, 4.254]], "O": [[9.141, 2.748, 0.999], [4.69, 7.251, 6.113], [0.277, 10.01, 0.654], [2.734, 0.547, 11.467], [7.573, 7.308, 10.628], [2.324, 8.661, 6.033], [7.229, 9.057, 4.202], [1.764, 2.048, 6.451], [3.525, 9.853, 0.733], [5.566, 5.713, 11.286], [3.072, 6.32, 10.701], [10.492, 9.635, 10.176], [1.704, 6.351, 8.508], [11.259, 2.799, 11.122], [8.912, 4.235, 5.308], [11.389, 8.367, 7.068], [10.528, 4.95, 0.861], [2.225, 4.472, 3.585], [3.668, 11.166, 9.151], [1.106, 3.797, 8.209], [6.79, 2.943, 8.141], [8.244, 2.495, 3.868], [5.828, 9.15, 2.069], [2.673, 11.179, 6.531], [5.878, 6.943, 3.784], [7.926, 5.288, 0.836], [4.256, 1.211, 7.102], [5.783, 1.916, 3.33], [8.657, 1.502, 6.954], [9.61, 10.048, 4.852], [4.231, 7.445, 1.116], [9.096, 4.518, 2.998], [2.229, 5.13, 6.184], [9.371, 11.559, 8.848], [0.1, 7.441, 4.923], [5.057, 10.134, 7.17], [5.651, 9.029, 11.06], [3.652, 4.979, 1.342], [0.966, 7.978, 10.548], [0.366, 10.104, 4.966], [6.85, 5.705, 5.96], [8.077, 10.035, 10.812], [11.367, 5.634, 6.916], [9.159, 2.676, 9.194], [11.307, 1.045, 1.439], [6.631, 0.279, 8.13], [9.665, 0.485, 11.264], [7.547, 4.644, 10.041], [11.178, 1.626, 7.824], [4.288, 0.244, 2.131], [10.856, 10.656, 2.96], [1.291, 10.556, 9.915], [7.639, 10.198, 6.454], [4.519, 4.932, 4.891], [9.249, 6.806, 6.074], [6.438, 1.761, 5.778], [2.908, 6.895, 4.277], [3.413, 2.606, 2.239], [3.449, 1.301, 4.497], [1.792, 11.322, 2.218], [1.309, 3.865, 1.201], [4.45, 9.091, 4.302], [1.836, 1.433, 9.115], [0.672, 5.306, 10.649], [6.911, 9.159, 8.744], [7.548, 0.021, 4.166], [8.604, 4.888, 7.761]], "Si": [[5.838, 8.567, 3.573], [0.237, 11.162, 1.799], [8.025, 3.79, 8.791], [3.574, 8.059, 5.216], [1.586, 6.531, 10.115], [4.821, 8.904, 0.829], [7.04, 1.605, 7.256], [4.125, 6.082, 0.288], [8.407, 5.423, 6.262], [2.928, 5.333, 4.743], [2.37, 0.145, 9.936], [2.632, 3.995, 2.09], [10.308, 1.775, 0.385], [0.171, 4.232, 0.123], [8.019, 10.264, 4.894], [3.073, 11.316, 1.224], [3.002, 1.117, 6.017], [7.025, 1.543, 4.289], [1.232, 5.216, 7.451], [4.24, 1.537, 3.097], [3.96, 11.247, 7.57], [9.645, 1.429, 8.234], [7.08, 8.844, 10.329], [0.392, 9.485, 10.725], [6.603, 10.311, 7.658], [5.536, 6.174, 5.192], [9.396, 10.823, 10.289], [9.127, 4.351, 1.393], [7.162, 5.784, 11.1], [10.837, 7.012, 6.264], [1.066, 2.213, 7.921], [0.732, 8.75, 5.756]]}}, "run_times": ["melt and quench on the learned potential PET-MAD-S 1.6, 6 runs (101 atoms): 6,610 to 9,599 s each on 4 vCPUs (AMD EPYC).", "r²SCAN+rVV10 relaxation in VASP, 6 runs (101 atoms): 222 to 418 s each on 16 vCPUs (AMD EPYC, Intel Xeon).", "r²SCAN response to a field in VASP, 4 runs (101 atoms): 760 to 2,223 s each on 16 vCPUs (AMD EPYC, Intel Xeon).", "r²SCAN response to a field in VASP (again, by damped steps, as the Born charges had missed their sum rule), 2 runs (101 atoms): 896 to 1,574 s each on 16 vCPUs (AMD EPYC, Intel Xeon).", "r²SCAN+rVV10 force constants in VASP, 4 runs (101 atoms): 462 to 653 s each on 16 vCPUs (Intel Xeon).", "r²SCAN+rVV10 elastic constants in VASP, 5 runs (101 atoms): 602 to 903 s each on 16 vCPUs (AMD EPYC, Intel Xeon).", "HSE06 levels in VASP, 4 runs (101 atoms): 121 to 210 s each on 16 vCPUs (AMD EPYC, Intel Xeon).", "r²SCAN optical spectrum in VASP, 4 runs (101 atoms): 443 to 631 s each on 16 vCPUs (AMD EPYC, Intel Xeon).", "r²SCAN+rVV10 elastic constants in VASP, with no result: 966 s on 16 vCPUs (AMD EPYC)."]}